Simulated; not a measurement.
{"formula": "Hf2PN", "space_group": "P6_3/mmc", "property": "orbital make-up of the electronic states", "method": {"name": "r²SCAN, with Löwdin's projections of the states", "program": "our DFT code", "known_error": "In our tests on 61 crystals, our DFT code and VASP agreed within 0.05 eV on a centre and 1 point on a share nine times in ten, but another choice of orbitals often changes a share by 10 to 60% of itself, and typically moves a centre by 0.1 eV, or by 0.3 for an early metal's d and 0.7 for a metal's p."}, "notes": ["Our DFT code projects the states on free atoms' orbitals, made orthogonal by Löwdin's method, and our own script averages over energy, so counts and shares are approximate.", "A shell's centre is the mean energy of the middle 80% of its filled states, over all its element's atoms, and its marks are the means around their 10% and 90% points. Its count includes its share of the bonds, so a formally empty shell has one too.", "What a shell has below the lowest energy that is counted, as in the 2s bands of N, O and F, is left out, so its count can be short.", "Energies are from the Fermi level, and states are counted down to −12 eV. A shell may have gaps between its marks, so its centre is a mean and needn't be a level. Weight in a distant band can pull a mark far out, and the centre too.", "Densities of states are of both spins, and are converged to about 5%, except beside narrow peaks and in dips. Those at the Fermi level are averaged over about 0.1 eV, so beside a steep edge they take in its tail.", "The rest of the states lies in shells that aren't named, such as most elements' outer s, or in no orbital, as between the atoms. Most metals' empty p shells aren't projected on, so their neighbours' counts and shares take in part of that weight.", "These states are calculated without spin–orbit coupling, which would split Hf 5d."], "values": {"filled_shells": {"Hf 5d": {"electrons_per_atom": 2.8, "centre_eV": -3.88, "lower_mark_eV": -7.9, "upper_mark_eV": -0.8}, "P 3p": {"electrons_per_atom": 3.8, "centre_eV": -3.94, "lower_mark_eV": -6.3, "upper_mark_eV": -1.7}, "N 2p": {"electrons_per_atom": 4.1, "centre_eV": -5.78, "lower_mark_eV": -7.2, "upper_mark_eV": -4.1}}, "states_at_the_fermi_level_per_eV_per_atom": 0.12, "mean_states_per_eV_per_atom_in_ranges_from_the_fermi_level": {"−1.5 to 0 eV": 0.29, "−0.3 to 0 eV": 0.11, "0 to 0.3 eV": 0.16, "0 to 1.5 eV": 0.4}, "shares_at_the_fermi_level_percent": {"Hf 5d": 83, "N 2p": 6, "P 3p": 5, "the rest": 5}, "states_at_the_fermi_level_per_eV_per_atom_of_its_element": {"Hf 5d": 0.2, "P 3p": 0.025, "N 2p": 0.027}}, "structure": {"cell": {"a": 3.372, "c": 11.826}, "sites": [["Hf", "4f", "1/3", "2/3", 0.6024], ["P", "2c", "1/3", "2/3", 0.25], ["N", "2a", 0, 0, 0]], "relaxed_in": "r²SCAN", "starting_structure": "a calculated one from the Open Quantum Materials Database"}, "ground_state": {"method": "r²SCAN", "program": "our DFT code", "energy_above_hull_meV_per_atom": 109, "magnetic_order": "none"}, "notes_on_the_results": {"notes": ["Within 1.5 eV of the Fermi level the density of states, per eV and atom and averaged over about 0.1 eV, is highest (0.56) at +1.30 eV. Within 1.5 eV of the Fermi level it is lowest (0.10) at −0.05 eV."]}, "run_times": {"this_property": ["Our DFT code, r²SCAN single point with density of states (8 atoms, 432 k-points, 2,904-point k-mesh for the density of states): 64 s on 4 vCPUs (Intel Xeon)."]}}